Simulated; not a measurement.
{"formula": "LaYAl2", "space_group": "Fm-3m", "property": "Bader charges", "method": {"name": "r²SCAN, with Bader's analysis of the density", "program": "our DFT code", "known_error": "In our tests on over 100 crystals, our DFT code's and VASP's mean charges of an element differed by 0.01 e in the median, and by about 0.3 e at most, in perchlorates, where our DFT code's match a calculation with all the electrons."}, "notes": ["A Bader charge is not an oxidation state: in a salt it's usually smaller, and in an alloy it also counts how the atoms share the space.", "Our own script averages the atoms' charges, and gives any maximum of the density on a bond between two like atoms of a non-metal or metalloid to those atoms.", "Electrons between the atoms, as in an electride, count as an atom's unless the density has a maximum there."], "structure": {"cell": {"a": 7.415}, "sites": [["La", "4a", 0, 0, 0], ["Y", "4b", 0.5, 0.5, 0.5], ["Al", "8c", 0.25, 0.25, 0.25]], "relaxed_in": "r²SCAN", "starting_structure": "a calculated one from the Alexandria database"}, "values": {"mean_charges_e": {"La": 1.01, "Y": 1.41, "Al": -1.21}, "mean_basin_volumes_Å3": {"La": 24.7, "Y": 18.3, "Al": 29.5}}, "ground_state": {"method": "r²SCAN", "program": "our DFT code", "energy_above_hull_meV_per_atom": 68, "magnetic_order": "none"}, "run_times": {"this_property": ["Our DFT code, r²SCAN single point with Bader charges (4 atoms, 13×13×13 k-mesh): 12 s on 4 vCPUs (Intel Xeon)."]}}